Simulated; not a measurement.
{"formula": "Pb2Pd(SeO3)2Cl2", "space_group": "P2_1/c", "property": "electronic permittivity and Born charges", "method": {"name": "HSE06 perturbation theory, with the ions held, on the structure from r²SCAN", "program": "dft", "known_error": "In our tests of HSE06 on 19 crystals without moments, the electronic permittivity was typically 2% from the measured one, and at worst 35% too low."}, "notes": ["The indices and the reflectance, at normal incidence, hold well below the gap and above the vibrations, and the polarisability is by Clausius and Mossotti's relation. A single permittivity is a mean over directions, and the single index and the reflectance follow from the mean electronic permittivity. The principal indices are listed lowest first, and the birefringence is their spread.", "Tensors have x along a and y in the plane of a and b, and a Born tensor is that of the atom at its site's listed position, with a row for each direction of the field. An element's sites are numbered in the structure's order.", "The structure's stability wasn't tested in HSE06.", "The values leave out spin–orbit coupling.", "The remaining notes are on the crystal's structure and ground state.", "In our tests on compounds of Rh, Ir, Pd, Pt or Au with oxygen or a halogen, the gap in r²SCAN was typically 30 to 50% narrower than HSE06's, which may itself be too wide."], "structure": {"cell": {"a": 8.354, "b": 5.285, "c": 13.144, "beta": 124.04}, "sites": [["Pb", "4e", 0.3365, 0.0591, 0.8063], ["Pd", "2a", 0, 0, 0], ["Se", "4e", 0.2894, 0.0371, 0.5258], ["Cl", "4e", 0.0593, 0.5844, 0.6903], ["O", "4e", 0.1723, 0.2003, 0.5807], ["O", "4e", 0.4309, 0.2348, 0.0242], ["O", "4e", 0.4391, 0.6152, 0.1621]], "relaxed_in": "r²SCAN", "starting_structure": "a calculated one from the Materials Project"}, "values": {"electronic_permittivity": 4.08, "refractive_index": 2.02, "principal_refractive_indices": [1.988, 2.025, 2.05], "birefringence": 0.062, "reflectance_below_the_gap": 0.114, "electronic_polarisability_Å3_per_formula_unit": 29.1, "electronic_permittivity_tensor": [[4.02, 0, -0.11], [0, 4.1, 0], [-0.11, 0, 4.13]], "born_charges_e": [{"site": "Pb", "mean": 3.46, "tensor": [[3.11, 0.19, -0.17], [0.65, 3.42, -0.24], [-0.11, 0.2, 3.85]]}, {"site": "Pd", "mean": 1.39, "tensor": [[0.94, 1.31, 0.17], [0.96, 1.59, 0.24], [0.07, 0.57, 1.65]]}, {"site": "Se", "mean": 2.81, "tensor": [[3.55, 0.13, -0.25], [-0.15, 2.81, -0.73], [-0.2, -0.84, 2.07]]}, {"site": "Cl", "mean": -1.21, "tensor": [[-1.14, -0.03, 0.16], [-0.05, -1.09, -0.3], [0.13, -0.15, -1.4]]}, {"site": "O1", "mean": -1.73, "tensor": [[-2.06, 1.28, 0.33], [0.83, -1.8, 0.29], [-0.19, 0.62, -1.33]]}, {"site": "O2", "mean": -1.97, "tensor": [[-2.08, 1.31, -0.12], [0.77, -2.02, 0.48], [0.4, -0.2, -1.8]]}, {"site": "O3", "mean": -2.05, "tensor": [[-1.84, -0.83, -0.03], [-1.05, -2.11, -1.22], [-0.06, -0.61, -2.21]]}]}, "ground_state": {"method": "r²SCAN", "program": "dft", "energy_above_hull_meV_per_atom": 0, "magnetic_order": "none"}, "run_times": {"this_property": ["HSE06 single point (26 atoms, 12 k-points): 43 s on 16 vCPUs (Intel Xeon).", "HSE06 DFPT permittivity and Born charges with their ground state (26 atoms, 12 k-points, further k-points of its own for the field's response): 3.0 min on 32 vCPUs (Intel Xeon).", "Together these used 1.8 vCPU-hours."]}}